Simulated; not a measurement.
{"formula": "Sr2Zn3(PO4)2(TeO3)2", "space_group": "P2_1/c", "property": "refractive index and optical absorption", "method": {"name": "r²SCAN by independent particles, moved to HSE06's gap, without excitons, local fields, phonons or spin–orbit coupling", "program": "dft", "known_error": "In our tests on 54 crystals with direct gaps over 1.2 eV, it missed the refractive index measured below the gap by 3% on average, while Abbe numbers were about a quarter too high, and absorption near the edge was often only half the measured."}, "notes": ["If p, d or f levels of Te form a band edge, spin–orbit coupling mixes them, which can brighten a weak or forbidden transition, though not one that parity forbids, and can shrink the spread between polarisations.", "Coordinates of k are in the reciprocal axes of the conventional cell.", "The remaining notes are on the crystal's structure and ground state.", "The gap in r²SCAN is typically 20 to 30% too narrow, by our tests."], "values": {"refractive_index_at_long_wavelengths": 1.81, "electronic_permittivity": 3.28, "refractive_index_at_589_nm": 1.84, "refractive_index_at_589_nm_by_polarisation": {"nearly perpendicular to the ab plane": 1.78, "at 8° from a": 1.86, "along b": 1.88}, "birefringence_at_long_wavelengths": 0.086, "birefringence_at_589_nm": 0.096, "abbe_number": 40, "onset_of_direct_absorption_at_1_per_μm_eV": 5.63, "onset_above_band_gap_eV": 0.27, "onset_of_direct_absorption_at_10_per_μm_eV": 5.76, "direct_absorption_at_589_nm_per_μm": 0, "efficiency_of_an_ideal_solar_cell_0.5_μm_thick_by_direct_absorption_percent": 0.0}, "structure": {"cell": {"a": 5.232, "b": 7.83, "c": 15.321, "beta": 90.85}, "sites": [["Sr", "4e", 0.4998, 0.0487, 0.7984], ["Zn", "2a", 0, 0, 0], ["Zn", "4e", 0.0111, 0.1128, 0.3827], ["P", "4e", 0.0476, 0.2389, 0.1932], ["Te", "4e", 0.4901, 0.2284, 0.5087], ["O", "4e", 0.1147, 0.1097, 0.1216], ["O", "4e", 0.1596, 0.0842, 0.67], ["O", "4e", 0.2035, 0.1844, 0.2767], ["O", "4e", 0.2381, 0.7426, 0.2888], ["O", "4e", 0.2482, 0.7357, 0.5735], ["O", "4e", 0.2921, 0.0486, 0.4595], ["O", "4e", 0.2937, 0.1031, 0.9467]], "relaxed_in": "r²SCAN", "starting_structure": "a measured one from the Crystallography Open Database"}, "ground_state": {"method": "r²SCAN", "program": "dft", "energy_above_hull_meV_per_atom": 0, "magnetic_order": "none"}, "notes_on_the_results": {"notes": ["Every transition is moved up by 1.01 eV, which makes the least direct gap 5.54 eV, as in HSE06. The band gap in HSE06 is 5.37 eV, and without phonons nothing is absorbed between the two.", "The transition across r²SCAN's least direct gap, at the zone-boundary point k = (0.5, 0, 0), is forbidden or nearly so: its Kane energy 2|p|²/m is under 0.01 eV. The first transition at that point whose mean Kane energy is 1 eV or more lies 0.80 eV higher.", "Some polarisation reaches 1 per μm at 5.62 eV, and at 5.73 eV all of them do, a spread of 0.11 eV. The first polarisation lies along b and the last at 31° from a, 90° apart.", "Up to 13 eV, the mean ε₂, smoothed, has peaks of 3.6 at 6.5 eV and 3.1 at 11.3 eV.", "The onsets share the error of HSE06's gap. In our tests on crystals other than halides to which it gave 4 to 6 eV, HSE06 missed 14 measured band gaps by 0.4 eV on average, nearly always too narrow, and 28 edges of absorption by as much, either way."]}, "run_times": {"this_property": ["HSE06 single point with band energies (46 atoms, 8 k-points, bands at 5 k-points): 68 s on 16 vCPUs (AMD EPYC).", "r²SCAN single point with independent-particle optics, 2 runs (46 atoms, 30 k-points): 36 s (1 k-point for the optics, 106 empty bands) and 19 min (155 empty bands) on 16 vCPUs (AMD EPYC).", "Together these used 5.4 vCPU-hours."]}}